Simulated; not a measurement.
{"formula": "Mg4Te3S", "space_group": "Pmn2_1", "property": "surface energy and band edges", "of": {"face": "(0 1 0)", "termination": "Mg2Te2, with MgS at 1.17 Å beneath it as cut"}, "method": {"name": "r²SCAN+rVV10 on a slab, with HSE06 for the band edges that are marked so", "program": "dft", "known_error": "In our tests on ten faces, ionisation energies were on average 0.4 eV off in HSE06 and 0.8 in r²SCAN, and up to 1.1 and 1.7 too low (MgO), and seven faces' affinities 0.3 and 0.4 eV off on average, and up to 0.9 and 1.2; the surface energy is untested."}, "notes": ["The band edges are the crystal's own, and leave out the face's states in the gap.", "The cut breaks 6.3 Mg–Te (2.78 Å) bonds per nm², for the two new faces together.", "The slab is bare and stoichiometric. A learned potential (PET-OMat) chose its cut and starting positions, from which r²SCAN+rVV10 relaxed it, with its middle held. A reconstruction may have been missed.", "The remaining notes are on the crystal's structure and ground state.", "The gap in r²SCAN+rVV10 is typically 20 to 30% too narrow, by our tests.", "With spin–orbit coupling a gap in r²SCAN+rVV10 is usually too narrow, so it needn't be nearer the real one than the gap without."], "caution": "The crystal's structure or ground state is in some doubt; see the notes after the results.", "values": {"surface_energy_J_per_m2": 0.47, "ionisation_energy_eV": 6.29, "electron_affinity_eV": 3.22, "ionisation_energy_hse06_eV": 6.53, "electron_affinity_hse06_eV": 3.19, "gap_at_face_eV": 2.63, "filled_surface_states_above_valence_top_eV": 0.43, "tensile_surface_stress_averaged_over_directions_N_per_m": 0.3, "outer_atoms_move_out_from_slab_middle_A": {"Mg": -0.55, "Te": 0.23}}, "structure": {"cell": {"a": 8.837, "b": 7.648, "c": 7.172}, "sites": [["Mg", "2a", 0, 0.1335, 0], ["Mg", "2a", 0, 0.8259, 0.4546], ["Mg", "4b", 0.2308, 0.6783, 0.0009], ["Te", "2a", 0, 0.1581, 0.6114], ["Te", "4b", 0.2481, 0.3301, 0.1127], ["S", "2a", 0, 0.8285, 0.1112]], "relaxed_in": "r²SCAN+rVV10", "starting_structure": "a calculated one from the Alexandria database", "slab": {"atoms": 48, "thickness_A": 22.9, "surface_cell": {"a": 7.17, "b": 8.84, "gamma": 90.0}}}, "ground_state": {"method": "r²SCAN+rVV10", "program": "dft", "energy_above_hull_meV_per_atom": 28, "magnetic_order": "none"}, "notes_on_the_results": {"notes": ["The values leave out spin–orbit coupling, which takes the crystal's gap from 3.07 to 2.89 eV, and can move both band edges.", "Another cut of this face gives 0.51 J/m².", "The remaining notes are on the crystal's structure and ground state.", "Learned potentials relaxed some other structures of this formula and put them higher, and DFT didn't calculate them, so one may still be lower."]}, "run_times": {"this_property": ["The learned potential PET-OMat, first guess at the structure, which DFT may not use (16 atoms): 13 s on 4 vCPUs (AMD EPYC).", "The learned potential PET-OMat, screening and relaxations of candidate slabs, 3 runs (at most 128 atoms): from 66 s (1 face) to 7.3 min (13 faces) on 16 vCPUs (AMD EPYC), summing to 9.8 min.", "r²SCAN+rVV10 relaxation in a fixed cell, 10 runs (cell with vacuum): from 33 s (32 atoms, 6 k-points, 4 steps) to 60 s (48 atoms, 6 k-points, 5 steps) on 16 vCPUs (AMD EPYC), summing to 7.3 min.", "r²SCAN+rVV10 single point, 13 runs (cell with vacuum): from 17 s (32 atoms, 4 k-points) to 43 s (48 atoms, 9 k-points) on 16 vCPUs (AMD EPYC), summing to 6.0 min.", "r²SCAN+rVV10 single point, 6 runs: from 19 s (16 atoms, 3×3×3 k-mesh) to 46 s (32 atoms, 4 k-points, cell with vacuum) on 4 vCPUs (AMD EPYC), summing to 3.0 min.", "r²SCAN+rVV10 single point with band energies, 5 runs (48 atoms, cell with vacuum): from 65 s to 99 s (both of those: 6 k-points, bands at 14 k-points) on 16 vCPUs (AMD EPYC), summing to 6.7 min.", "r²SCAN+rVV10 single point with band energies (16 atoms, 3×3×3 k-mesh, bands at 1 k-point): 20 s on 4 vCPUs (AMD EPYC).", "HSE06 single point with band energies (16 atoms, 3×3×3 k-mesh, bands at 3 k-points): 40 s on 16 vCPUs (AMD EPYC).", "HSE06 single point, 5 runs (32 atoms, 4 k-points, cell with vacuum): 13 to 22 min each on 16 vCPUs (AMD EPYC), summing to 85 min.", "Together these used 31 vCPU-hours.", "These runs were for 5 cuts of its faces together."]}}